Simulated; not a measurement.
{"formula": "InAlSe2", "space_group": "C2/c", "property": "electronic permittivity and Born charges", "method": {"name": "HSE06 perturbation theory, with the ions held, on the structure from r²SCAN+rVV10", "program": "dft", "known_error": "In our tests of HSE06 on 19 crystals without moments, the electronic permittivity was typically 2% from the measured one, and at worst 35% too low."}, "notes": ["The structure's stability wasn't tested in HSE06."], "caution": "Some of these results are doubtful; see the notes after them.", "structure": {"cell": {"a": 10.271, "b": 8.304, "c": 6.141, "beta": 126.98}, "sites": [["In", "4e", 0, 0.0572, 0.25], ["Al", "4e", 0, 0.5076, 0.25], ["Se", "8f", 0.1588, 0.3426, 0.6525]], "relaxed_in": "r²SCAN+rVV10", "starting_structure": "a calculated one from the Alexandria database"}, "values": {"electronic_permittivity": null, "refractive_index": null, "principal_refractive_indices": null, "birefringence": null, "reflectance_below_the_gap": null, "electronic_polarisability_Å3_per_formula_unit": null, "electronic_permittivity_tensor": null, "born_charges_e": null}, "ground_state": {"method": "r²SCAN+rVV10", "program": "dft", "energy_above_hull_meV_per_atom": 43, "magnetic_order": "none"}, "notes_on_the_results": {"notes": ["Those differ slightly, which adds to the error of any difference between the runs, and can by itself fail a check.", "The numbers that follow are only as calculated, and are too unsure to count as results. The response to a field didn't converge with the k-points of our usual mesh, and no finer one was run.", "Electronic permittivity ε∞, with the ions held: 7.50 along b, and from 7.32 to 10.34 in the plane of a and c, with a mean of 8.38. Well below the gap and above the vibrations, the mean gives a refractive index of 2.895, and the birefringence is 0.510.", "Born charges in e, as means over directions: In +2.54, Al +2.35 (principal values +1.62, +1.95 and +3.47), Se −2.45 (principal values −3.30, −2.12 and −1.92).", "Where the gap without exact exchange is narrow or closed, as it is here, HSE06's electronic permittivity can be far off.", "The remaining notes are on the crystal's structure and ground state.", "The crystal lies 43 meV per atom above another structure of this formula, one from OQMD in space group I4/mcm.", "In r²SCAN+rVV10, a gap as narrow as this crystal's is often half the real one, or less."]}, "run_times": {"this_property": ["HSE06 single point (8 atoms, 45 k-points): 17 s on 16 vCPUs (Intel Xeon).", "HSE06 DFPT permittivity and Born charges with their ground state (8 atoms, 45 k-points): 18 min on 16 vCPUs (Intel Xeon).", "r²SCAN DFPT permittivity and Born charges with their ground state (8 atoms, 45 k-points): 88 s on 16 vCPUs (Intel Xeon).", "r²SCAN DFPT permittivity and Born charges with their ground state (8 atoms, 192 k-points, further k-points of its own for the field's response): 54 s on 16 vCPUs (AMD EPYC).", "Together these used 5.5 vCPU-hours."]}}